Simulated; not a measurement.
{"formula": "BaBiSb", "space_group": "Cmcm", "property": "plasma frequency and Fermi velocity", "method": {"name": "r²SCAN+rVV10", "program": "The DFT code and BoltzTraP2 26.3.1", "known_error": "In our tests on 28 metals, its plasma frequencies missed the measured ones by 13% in the median and were mostly too high, most of all in the magnets Fe and FeSn, at 1.7 and 2.6 times the measured."}, "caution": "Some of these results are doubtful; see the notes after them.", "structure": {"cell": {"a": 5.001, "b": 19.223, "c": 4.475}, "sites": [["Ba", "4c", 0, 0.1046, 0.25], ["Bi", "4c", 0, 0.7425, 0.25], ["Sb", "4c", 0, 0.4512, 0.25]], "relaxed_in": "r²SCAN+rVV10", "starting_structure": "a calculated one from the Alexandria database"}, "values": {"plasma_frequency_eV": null, "rms_fermi_velocity_1e5_m_per_s": null, "resistivity_times_mean_free_path_1e-16_ohm_m2": null}, "ground_state": {"method": "r²SCAN+rVV10", "program": "dft", "energy_above_hull_meV_per_atom": 27, "magnetic_order": "none"}, "notes_on_the_results": {"notes": ["The sums over the Fermi surface are at 300 K, without spin–orbit coupling. The plasma frequency is Drude's, unscreened. All electrons are taken to have one mean free path λ, which isn't calculated. Correlations that make electrons heavier are left out. The figures below failed a check, so they are only a guide, and aren't given as values.", "The plasma frequency is 5.43 eV along a, 4.51 along c and 0.80 along b, with a root mean square of 4.10. The root-mean-square velocity is 9.26 × 10⁵ m/s. On their own k-mesh, these sums have 0.27 states per eV and atom at the Fermi level.", "The resistivity times λ is 19.0 × 10⁻¹⁶ Ω m² along a, 24.3 along c and 328 along b, with a harmonic mean of 30.9.", "These figures fail our check of the slopes at some points, where the interpolated ones are about 9% too shallow.", "The remaining notes are on the crystal's structure and ground state.", "The crystal lies 27 meV per atom above another structure of this formula, one built by analogy with a form of PuBiSb, in space group P2_1/m.", "Spin–orbit coupling takes the ground state's density of states at the Fermi level from 0.26 to 0.39 per eV per atom."]}, "run_times": {"this_property": ["r²SCAN+rVV10 single point with band energies (6 atoms, 192 k-points, bands at 70 k-points): 18 s on 4 vCPUs (AMD EPYC).", "r²SCAN+rVV10 single point with band energies, 13 runs (6 atoms, 192 k-points): from 9 s (bands at 194 k-points) to 48 s (bands at 2,877 k-points) on 16 vCPUs (AMD EPYC), summing to 5.4 min.", "BoltzTraP2, band interpolation and Boltzmann transport, 5 runs (6 atoms, 5 bands): from 4 s (70 irreducible k-points) to 61 s (3,080 irreducible k-points) on 4 vCPUs (Intel Xeon), summing to 87 s.", "BoltzTraP2, band interpolation and Boltzmann transport (6 atoms, 5 bands, 8,630 irreducible k-points): 4.1 min on 32 vCPUs (Intel Xeon).", "Together these used 3.8 vCPU-hours."]}}